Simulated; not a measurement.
{"formula": "Sr2BiPtO6", "space_group": "C2/m", "property": "relaxed structure and formation energy", "method": {"name": "r²SCAN", "program": "dft", "known_error": "On oxides and halides in our tests, it missed measured formation enthalpies by 0.07 eV per atom and volumes by 1% on average. Its competing phases and elements may have used any of our builds. Put on one zero, their energies agreed within 0.13 meV per atom in nine of ten, but about one magnetic run in fifty ended in another state."}, "notes": ["A learned potential took the relaxation's first steps, and DFT finished it. No distortion of lower symmetry was looked for, except any that an order of spins or orbitals brings, so the crystal may be unstable against one.", "The values with spin–orbit coupling rest on a further run, with no atom moved and the spins started along c. All the others leave it out. In our tests on four compounds of Pb, formation energies lay 0.12 eV per atom below measured enthalpies on average without the coupling, and 0.03 below with it.", "The hull is built from a list of measured and predicted phases of these elements, in the same method. Most of those were relaxed by a learned potential and then loosely by DFT, which in a few left the potential's cell as it was.", "In our tests the cohesive energies of 22 transition metals missed by 0.4 eV per atom on average, and a compound carries its elements' errors in proportion.", "Without spin–orbit coupling, which lowers free atoms of Tl, Pb, Bi and Po, the cohesive energy is too high.", "A label such as O1 counts that element's sites, in the structure's order.", "The formation energy is relative to fcc Sr (ferromagnetic in r²SCAN, unlike the real metal; the moments lower that metal by about 8 meV per Sr atom), rhombohedral Bi, fcc Pt and O₂ molecules.", "Our list of phases has no other structure of this formula, so none was compared.", "Its gap is called direct or indirect in the zone of the magnetic cell, which is twice as large as the crystal's primitive cell and folds its bands.", "With spin–orbit coupling a gap in r²SCAN is usually too narrow, so it needn't be nearer the real one than the gap without.", "The magnetic orders were compared without spin–orbit coupling, which is strong on Pt, and can change which is lowest.", "r²SCAN can choose the wrong magnetic order, or give one to a crystal that really has none."], "caution": "Some of these results are doubtful; see the notes after them.", "values": {"formation_energy_eV_per_atom": -1.797, "energy_above_hull_meV_per_atom": 61, "cohesive_energy_eV_per_atom": 4.66, "band_gap_eV": 0.56, "gap_is_direct": false, "least_direct_gap_eV": 0.68, "density_g_per_cm3": 7.51, "volume_Å3_per_atom": 14.94, "magnetic_order": "antiferromagnetic", "kind_of_order_is_decided_in_this_method": true, "net_moment_μB_per_formula_unit": 0.0, "formation_energy_with_spin_orbit_eV_per_atom": -1.756, "band_gap_with_spin_orbit_eV": 0.41, "dimensions_of_bonding": 3, "is_polar": false, "nearest_neighbours_Å": {"Pt–O": 1.94, "Bi–O": 2.05, "Sr–O": 2.44}, "neighbours": {"Sr": "8 O at 2.44 to 2.89 Å", "Bi": "6 O (2 at 2.05 and 4 at 2.17 Å) [BiO₆ octahedron, angles 80 to 100°]", "Pt": "4 O at 1.94 Å [PtO₄ square, angles 87 to 93°]", "O1": "1 Bi at 2.05 Å and 4 Sr (1 at 2.44, 1 at 2.88 and 2 at 2.89 Å)", "O2": "1 Pt at 1.94 Å, 1 Bi at 2.17 Å (Pt–O–Bi 131°) and 2 Sr at 2.57 and 2.61 Å"}, "shortest_distances_of_other_pairs_Å": {"Sr–Pt": 3.45, "Sr–Bi": 3.53, "Sr–Sr": 3.58, "Bi–Pt": 3.74}, "lowest_mixture_of_other_formulas": [{"formula": "SrBiO3", "space_group": "P2_1/c", "share_of_atoms": 0.5, "formation_energy_eV_per_atom": -1.995, "structure_is_from": "the Materials Project"}, {"formula": "SrPtO3", "space_group": "Cmcm", "share_of_atoms": 0.5, "formation_energy_eV_per_atom": -1.721, "structure_is_by_analogy": true}], "energy_above_that_mixture_meV_per_atom": 61}, "structure": {"cell": {"a": 11.407, "b": 5.572, "c": 5.001, "beta": 109.95}, "sites": [["Sr", "4i", 0.2662, 0, 0.7908], ["Bi", "2a", 0, 0, 0], ["Pt", "2d", 0, 0.5, 0.5], ["O", "4i", 0.1816, 0, 0.2711], ["O", "8j", 0.0794, 0.2601, 0.7868]], "relaxed_in": "r²SCAN", "before_relaxation": {"source": "a calculated one from the Alexandria database", "space_group": "C2/m", "cell": {"a": 11.651, "b": 5.639, "c": 5.083, "beta": 110.7}, "sites": [["Sr", "4i", 0.264, 0, 0.7899], ["Bi", "2a", 0, 0, 0], ["Pt", "2d", 0, 0.5, 0.5], ["O", "4i", 0.1844, 0, 0.2734], ["O", "8j", 0.0802, 0.2605, 0.7868]]}}, "notes_on_the_results": {"notes": ["Through its 8 O, Sr shares faces with 2 Sr and 1 Bi, edges with 2 Sr, 2 Bi and 1 Pt, and corners with 4 Sr, 1 Bi and 2 Pt. Through its 6 O, Bi shares faces with 2 Sr, edges with 4 Sr, and corners with 2 Sr and 4 Pt. Through its 4 O, Pt shares edges with 2 Sr, and corners with 4 Sr and 4 Bi.", "Spin–orbit coupling changes the gap by at most a third, and on average narrows the direct gaps by under a third of the least one, so the bands are taken not to be inverted by it.", "Without a U, the gap in r²SCAN of a compound with moments on an open d shell can be several times too narrow."]}, "run_times": {"relaxation_and_ground_state": ["The learned potential PET-MAD, first guess at the structure, which DFT may not use (10 atoms): 11 s on 4 vCPUs (Intel Xeon).", "r²SCAN single point, 7 runs: from 6 s (10 atoms, 80 k-points, light settings) to 20 s (10 atoms, 60 k-points, spin-polarised) on 4 vCPUs, summing to 85 s.", "r²SCAN single point, 7 runs (spin-polarised): from 6 s (20 atoms, 48 k-points, light settings) to 16 s (20 atoms, 140 k-points) on 16 vCPUs (AMD EPYC), summing to 67 s.", "r²SCAN relaxation (10 atoms, 135 k-points, spin-polarised, 6 steps): 9 s on 16 vCPUs (AMD EPYC).", "r²SCAN single point with band energies, 3 runs (20 atoms, spin-polarised): from 8 s (48 k-points, bands at 13 k-points) to 38 s (140 k-points, bands at 246 k-points) on 16 vCPUs (AMD EPYC), summing to 67 s.", "r²SCAN+SOC single point with band energies, 2 runs (20 atoms, 48 k-points): 45 s (with a search for the band edges over many further k-points) and 49 s (bands at 13 k-points) on 16 vCPUs (AMD EPYC).", "Together these used 70 vCPU-minutes."]}}